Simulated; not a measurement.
{"formula": "KBr2F11", "space_group": "I4/mcm", "property": "effective masses", "method": {"name": "r²SCAN without spin–orbit coupling or phonons, as the bare bands' conductivity masses, averaged over each edge's carriers at 300 K", "program": "The DFT code and BoltzTraP2 26.3.1"}, "notes": ["A carrier's mass is the harmonic mean over directions.", "The distance to the next band is the least at one k-point, among the states within 0.1 eV of the edge.", "A density-of-states mass gives the effective density of states at 300 K, and can lie under the conductivity mass where a band isn't parabolic.", "Coordinates of k are in the reciprocal axes of the conventional cell.", "The remaining notes are on the crystal's structure and ground state.", "The gap of a halide in r²SCAN is typically 25 to 35% too narrow, by our tests."], "caution": "Some of these results are doubtful; see the notes after them.", "values": {"electron_mass_mₑ": 3.5, "electron_masses_by_direction_mₑ": {"in the ab plane": 2.5, "along c": 15}, "electron_density_of_states_mass_mₑ": 3.6, "effective_density_of_conduction_states_at_300_K_per_cm3": 1.7e+20, "conduction_bottom_at": "zone-boundary point k = (0, 0, 1)", "distance_to_the_next_conduction_band_eV": 0.13, "hole_mass_mₑ": 40, "hole_masses_by_direction_mₑ": {"in the ab plane": 41, "along c": 38}, "hole_density_of_states_mass_mₑ": 28, "effective_density_of_valence_states_at_300_K_per_cm3": 3.7e+21, "valence_top_at": "zone-boundary point k = (0.5, 0.5, 0)", "distance_to_the_next_valence_band_eV": 0.0}, "structure": {"cell": {"a": 9.53, "c": 10.831}, "sites": [["K", "4a", 0, 0, 0.25], ["Br", "8h", 0.1621, 0.6621, 0], ["F", "4d", 0, 0.5, 0], ["F", "8h", 0.2917, 0.7917, 0], ["F", "32m", 0.0747, 0.2323, 0.3801]], "relaxed_in": "r²SCAN", "starting_structure": "a calculated one from the Alexandria database"}, "ground_state": {"method": "r²SCAN", "program": "dft", "energy_above_hull_meV_per_atom": 11, "magnetic_order": "none"}, "notes_on_the_results": {"notes": ["The valence band comes within 0.02 eV of its top at the zone-boundary point k = (0, 0, 1) too."], "on_the_method": {"known_error": "We have no test on bands as narrow as its electrons' and holes', whose masses depend strongly on the functional, and whose real carriers often hop as small polarons."}}, "run_times": {"this_property": ["r²SCAN single point with band energies, 5 runs (28 atoms, 3×3×3 k-mesh): from 6 s (bands at 18 k-points) to 86 s (bands at 320 k-points) on 16 vCPUs (Intel Xeon), summing to 3.8 min.", "BoltzTraP2, band interpolation and Boltzmann transport (28 atoms, 4 bands, 126 irreducible k-points): 2 s on 4 vCPUs (Intel Xeon).", "Together these used 60 vCPU-minutes."]}}